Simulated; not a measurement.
{"formula": "Si", "space_group": "Fd-3m", "property": "point defect", "of": {"defect": "interstitial Co"}, "method": {"name": "DD-RSH-CAM supercell at one k-point, with the atoms relaxed from where r²SCAN left them after a search in PBEsol, and corrected for its size, with r²SCAN's changes of energy in a larger supercell of 128 atoms", "program": "VASP 6.6.1, with our DFT code for the band gap and the permittivities, and pydefect 0.10.1 for the correction", "known_error": "Only four levels of V to Ni in semiconductors were checked, which were 0.5 eV from measured ones on average and up to 1.2; those tests had no larger supercell and no relaxation in the hybrid. This method failed a later check on impurities in Si. It missed 2 of 9 measured levels, and we allowed at most a fifth. With each missed one put at a band edge, it was off by 11% of the gap on average, and a guess of mid-gap by 25%. That leaves out 24 more, which it hadn't settled or hadn't been run for."}, "notes": ["Where Co has a partly filled d or f shell, its levels are less sure, since its starting structures and spins are r²SCAN's, and a hybrid too can misplace such a shell.", "Only the nearest neighbours are listed, so longer bonds may be left out."], "caution": "Some of these results are doubtful; see the notes after them.", "values": {"host_band_gap_eV": 1.08, "stable_charges": [1, 0], "further_charges_may_be_stable": true, "transition_levels": [{"charges": "+1/0", "above_valence_band_eV": null, "below_conduction_band_eV": null}]}, "structure": {"origin_choice": 2, "cell": {"a": 5.444}, "sites": [["Si", "8a", 0.125, 0.125, 0.125]], "relaxed_in": "r²SCAN", "starting_structure": "a measured one from the Crystallography Open Database"}, "ground_state": {"method": "r²SCAN", "program": "our DFT code", "energy_above_hull_meV_per_atom": 0, "magnetic_order": "none"}, "notes_on_the_results": {"notes": ["Charges from +3 to −1 were calculated, in a supercell of 54 atoms whose images lie 11.5 Å apart. There, at one mean-value k-point, away from Γ, VASP relaxed 19 defect structures with PBEsol, and then, with r²SCAN, the best at each charge that the defect held. A relaxation stops, often at its first step in the second functional, once it is predicted to gain under 4 meV more in the first or 8 meV in the second, and that gain is counted. One that runs out of steps may have up to 50 meV left. The size correction (after Kumagai and Oba) uses a static permittivity of 11.7.", "VASP then relaxed the perfect cell and three of the defect's structures in DD-RSH-CAM, on the same lattice. The perfect cell's atoms hardly moved. The valence-band top is the perfect cell's highest level, moved by r²SCAN's step from its k-point to the true top, and the gap of 1.1 eV is DD-RSH-CAM's by our DFT code. DD-RSH-CAM's share of exact exchange falls from 100% at short range to 8% at long range, which is the inverse of the crystal's electronic permittivity, and is half way between at 0.4 Å.", "With r²SCAN, VASP also relaxed the states that are stable or nearly so in a larger supercell, of 128 atoms whose images lie 15.4 Å apart, and corrected them likewise. That changed their energies by −0.02 eV at +1, +0.01 eV at 0 and 0.00 eV at −1. DD-RSH-CAM wasn't run in that cell, and its energies at those charges are given the same changes.", "As the Fermi level rises through the gap, the defect's charge goes from +1 to 0. (+1/0) isn't settled: at a charge of 0, a further electron may well be held like the one before it, but this method can't show by how much. It isn't known whether the defect can turn negative.", "Counting from the valence-band top, the study from r²SCAN's energies, in HSE06's gap of 1.1 eV, has (+1/0) at 0.80 eV. That puts (+1/0) 0.35 eV below HSE06's conduction-band bottom.", "At a charge of +1, with two unpaired electrons and 94% of the atoms' spin on one Co, it has 10 Si at 2.43 to 2.76 Å.", "In DD-RSH-CAM some of the charge is in a band at a charge of 0, so that state is left out.", "The defect's own relaxation in DD-RSH-CAM gained 0.03 eV at +1 and 0.18 eV at −1.", "These further numbers aren't settled. A state at a charge of 0 isn't counted, since some of the charge is in a band. If it is counted, then by DD-RSH-CAM's own states, at +1, 0 and −1, (+1/0) lies 0.13 eV inside the conduction band. The energy of so spread an electron depends on the cell. At its one k-point, the perfect crystal's lowest empty level lies 0.52 eV above the conduction-band bottom, and the electron gains up to 0.16 eV by exchange with itself.", "The remaining notes are on the crystal's structure and ground state.", "At its size, the gap in r²SCAN is typically 20 to 40% too narrow, by our tests, and can be under half the real one."]}, "run_times": {"this_property": ["Our DFT code, r²SCAN DFPT permittivity and Born charges with their ground state (2 atoms, 7×7×7 k-mesh, 12×12×12 k-mesh for the density and further k-points of its own for the field's response): 10 s on 4 vCPUs (Intel Xeon).", "Our DFT code, RPA@r²SCAN dielectric matrix at one q-point with its ground state (2 atoms, 2×2×2 k-mesh, 362 empty bands, 150 eV screening cutoff): 2 s on 4 vCPUs (Intel Xeon).", "Our DFT code, DD-RSH-CAM single point (2 atoms, 7×7×7 k-mesh): 3 s on 16 vCPUs (Intel Xeon).", "Our DFT code, DD-RSH-CAM's screened stand-in single point with band energies (2 atoms, 7×7×7 k-mesh, bands at 3 k-points): 5 s on 16 vCPUs (Intel Xeon).", "Our DFT code, r²SCAN single point (2 atoms, 6×6×6 k-mesh): 5 s on 4 vCPUs (Intel Xeon).", "Our DFT code, HSE06 single point with band energies (2 atoms, 7×7×7 k-mesh, bands at 3 k-points): 4 s on 16 vCPUs (Intel Xeon).", "Our DFT code, r²SCAN single point with band energies (2 atoms, 432 k-points, bands at 4 k-points): 5 s on 4 vCPUs (Intel Xeon).", "Our DFT code, r²SCAN DFPT Γ-point phonons, permittivity and Born charges with their ground state (2 atoms, 7×7×7 k-mesh, 12×12×12 k-mesh for the density and further k-points of its own for the field's response): 14 s on 4 vCPUs (Intel Xeon).", "pydefect, finite-size charge corrections, 26 runs: 2 to 3 s each on 4 vCPUs, summing to 56 s.", "Its runs, timed or not, include those on the perfect crystal, and the semilocal search for the defect's structures."]}}